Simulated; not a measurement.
{"formula": "Pd2HfAl", "space_group": "Fm-3m", "property": "sound speeds, the Debye temperature, and rough estimates of the thermal conductivity", "method": {"name": "Christoffel's equation for sound, starting from the crystal as relaxed in BEEF-vdW", "program": "VASP 6.6.1", "run_in": "BEEF-vdW", "by_quantity": ["Debye temperature, longitudinal speed of sound, transverse speed of sound: BEEF-vdW, from the elastic constants"], "in_general": "The elastic constants, from strained cells in the ground state's own method, give the speeds and the Debye temperature. Cahill's model gives the conductivity of a glass, and Slack's formula a rough one for the crystal, with no scattering calculated and the anharmonicity guessed from Poisson's ratio. In our test on 51 measured crystals, with r²SCAN's elastic constants, Slack's was typically off by a factor of 2.6, either way. The ground state's own program gives the stresses. Our own scripts fit the elastic constants to them, and apply the published formulas."}, "values": {"longitudinal_sound_speed_of_a_polycrystal_in_km/s": 4.2, "shear_sound_speed_of_a_polycrystal_in_km/s": 1.51, "Debye_mean_of_the_sound_speeds_in_km/s": 1.7, "highest_sound_speed_in_any_direction_in_km/s": 4.3, "lowest_sound_speed_in_any_direction_in_km/s": 1.25, "acoustic_impedance_of_a_polycrystal_in_MRayl": 43.4, "Debye_temperature_from_the_elastic_constants_in_K": 198, "least_lattice_thermal_conductivity_at_300_K_by_Cahill's_model_in_W/(m_K)": 0.57, "lattice_thermal_conductivity_at_300_K_by_Slack's_formula_in_W/(m_K)": null}, "structure": {"cell": {"a": 6.45}, "sites": [["Pd", "8c", 0.25, 0.25, 0.25], ["Hf", "4a", 0, 0, 0], ["Al", "4b", 0.5, 0.5, 0.5]], "relaxed_in": "BEEF-vdW", "starting_structure": "a calculated one from the Materials Project"}, "notes_on_the_results": {"notes": ["Sound, from the elastic constants by VASP's BEEF-vdW: in a polycrystal 4.20 km/s lengthwise and 1.51 in shear, from a bulk modulus of 151 GPa, a shear modulus of 23.5 GPa and a density of 10.35 g/cm³. Its acoustic impedance is 43.4 MRayl.", "The three waves' speeds in km/s are 4.08, 1.71 and 1.71 along a. Over all directions they range from 1.25 to 4.30.", "Debye temperature: 198 K, from a mean speed of 1.70 km/s, which is over the single crystal's directions and weights the slowest waves most.", "Cahill's model gives 0.57 W/(m K) at 300 K for the conductivity that its lattice would have as a glass, which is roughly the least that it could have.", "In BEEF-vdW it is a metal, whose electrons carry and scatter heat, so Slack's estimate is left out."]}, "run_times": {"this_calculation": ["The learned potential PET-OMat, finite-difference Hessian to precondition DFT's relaxation, 2 runs (4 atoms): 8 s each on 4 vCPUs (Intel Xeon).", "VASP, BEEF-vdW relaxation in a fixed cell for the elastic constants, 2 runs (4 atoms, 16×16×16 k-mesh): 8.3 min (4 steps) and 17 min (6 steps) on 16 vCPUs.", "Together these used 6.8 vCPU-hours."]}}